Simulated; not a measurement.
{"formula": "C2H5CuO4P", "space_group": "P2_1/c", "property": "refractive index and optical absorption", "method": {"name": "r²SCAN+rVV10 by independent particles, moved to HSE06's gap, without excitons, local fields, phonons or spin–orbit coupling", "program": "dft", "known_error": "We have no test on magnets, and in our tests on 54 other crystals with direct gaps over 1.2 eV, it missed the refractive index measured below the gap by 3% on average."}, "notes": ["The onsets share the error of HSE06's gap. In our tests on nine magnetic oxides of copper, HSE06's gap was always wider than the measured one, by 1.4 eV on average.", "Coordinates of k are in the reciprocal axes of the conventional cell.", "The remaining notes are on the crystal's structure and ground state.", "r²SCAN binds monovalent Cu in oxides too weakly against divalent Cu and the metal, by about 0.1 eV for each Cu atom in our test against measurement. So it makes Cu₂O unstable against CuO and Cu, though the real one is stable.", "Without a U, the gap in r²SCAN+rVV10 of a compound with moments on an open d shell can be several times too narrow.", "r²SCAN+rVV10 can choose the wrong magnetic order, or give one to a crystal that really has none."], "caution": "Some of these results are doubtful; see the notes after them.", "structure": {"cell": {"a": 9.681, "b": 7.545, "c": 7.178, "beta": 95.34}, "sites": [["Cu", "4e", 0.0453, 0.1882, 0.0658], ["H", "4e", 0.1902, 0.562, 0.6501], ["H", "4e", 0.2015, 0.072, 0.3183], ["H", "4e", 0.3537, 0.677, 0.3721], ["H", "4e", 0.4155, 0.1453, 0.6305], ["H", "4e", 0.4588, 0.521, 0.7066], ["C", "4e", 0.3343, 0.5703, 0.271], ["C", "4e", 0.4359, 0.0376, 0.7296], ["P", "4e", 0.1603, 0.5491, 0.1686], ["O", "4e", 0.0651, 0.5064, 0.3223], ["O", "4e", 0.1252, 0.7268, 0.0713], ["O", "4e", 0.1551, 0.1043, 0.5272], ["O", "4e", 0.2118, 0.0626, 0.1819]], "relaxed_in": "r²SCAN+rVV10", "starting_structure": "a measured one from the Crystallography Open Database"}, "values": {"refractive_index_at_long_wavelengths": 1.63, "electronic_permittivity": 2.65, "refractive_index_at_589_nm": 1.65, "refractive_index_at_589_nm_by_polarisation": {"perpendicular to the ab plane": 1.59, "along b": 1.66, "along a": 1.7}, "birefringence_at_long_wavelengths": 0.098, "birefringence_at_589_nm": 0.109, "abbe_number": 41, "onset_of_direct_absorption_at_1_per_μm_eV": 4.27, "onset_above_band_gap_eV": 0.06, "onset_of_direct_absorption_at_10_per_μm_eV": 4.84, "direct_absorption_at_589_nm_per_μm": 0, "efficiency_of_an_ideal_solar_cell_0.5_μm_thick_by_direct_absorption_percent": 0.0}, "ground_state": {"method": "r²SCAN+rVV10", "program": "dft", "energy_above_hull_meV_per_atom": 179, "magnetic_order": "antiferromagnetic", "kind_of_order_is_decided_in_this_method": false}, "notes_on_the_results": {"notes": ["Every transition is moved up by 2.40 eV, which makes the least direct gap 4.27 eV, as in HSE06. The band gap in HSE06 is 4.21 eV, and without phonons nothing is absorbed between the two.", "The transition across r²SCAN+rVV10's least direct gap, at a point near k = (0.17, 0.15, −0.44), is weak: its Kane energy 2|p|²/m is 0.02 eV, as a mean over polarisations. No transition at that point up to 3.0 eV higher has a mean Kane energy of 1 eV.", "The polarisations' onsets lie close together: their spread, from where one reaches 1 per μm to where all do, is 0.07 eV.", "Up to 11 eV, the mean ε₂, smoothed, has peaks of 0.36 at 4.5 eV, 0.93 at 5.7 eV, 0.95 at 7.0 eV and 1.8 at 7.8 eV.", "The shift exceeds the gap that it corrects, so the strength of the absorption near the edge is uncertain. Where that absorption is strong, the index is uncertain too, even at long wavelengths. In a magnet one shift for all transitions is crude, and those within an ion's own shell, which colour many such crystals, are missing. Local fields would lower the index and the absorption most for light polarised perpendicular to its layers. In our tests on four layered semiconductors, that index less the one within the layers was 0.2 to 0.6 too high, so a large birefringence may be half the real one, and a small one many times too small or of the wrong sign.", "The remaining notes are on the crystal's structure and ground state.", "The magnetic order is undecided, since the lowest states are too close to rank with confidence.", "The gap depends on the order: in r²SCAN+rVV10 and on the same k-points, another state, with a net moment of 0.5 μB per formula unit, has a gap that is 0.05 eV narrower."]}, "run_times": {"this_property": ["HSE06 single point with band energies (52 atoms, 18 k-points, bands at 8 k-points, spin-polarised): 2.5 min on 16 vCPUs (AMD EPYC).", "r²SCAN+rVV10 single point with independent-particle optics, 2 runs (52 atoms, 72 k-points, spin-polarised): 2.2 min (1 k-point for the optics, 68 empty bands) and 41 min (126 empty bands) on 16 vCPUs (AMD EPYC).", "Together these used 12 vCPU-hours."]}}